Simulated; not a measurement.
{"formula": "RhPdB", "space_group": "C2/m", "property": "optical response and colour of a metal", "method": {"name": "r²SCAN", "program": "dft", "known_error": "In our tests on 21 metals, its reflectance near 633 nm missed the measured one by 4 percentage points in the median, but by 19 to 28 in copper, TiN and AuAl₂, and in an earlier test by 38 in VN."}, "notes": ["The spectrum is that of independent particles, without local fields or spin–orbit coupling. The free electrons' damping isn't calculated, but taken as 0.1 eV. The transitions between bands are smeared by 0.1 eV, and their lifetimes, which would smooth peaks and dips, are left out.", "A reflectance is a flat surface's at normal incidence, and the colour is that of its mirror reflection in daylight. They and ε are means over polarisations. The film is free-standing and has that mean ε, and the sunlight is AM1.5G. The sphere is far smaller than the wavelength, and a value for a range is a mean over photon energy.", "The lowest plasmon is taken as the first energy at which ε₁ rises through zero with an ε₂ under 2, or under 5 if that zero is sharp. The strongest peak of energy loss can lie far higher. Over 8 eV ε₁ often grazes zero, so the plasmon can be many eV wide, and another zero could have counted. Its energy hasn't been tested against measurement."], "caution": "The crystal's structure or ground state is in some doubt; see the notes after the results.", "values": {"unscreened_plasma_energy_of_free_electrons_eV": 5.09, "least_unscreened_plasma_energy_over_polarisations_eV": 4.59, "polarisation_of_plasmon_and_onset": "in the direction in which the crystal conducts best", "lowest_plasmon_eV": 21.62, "interband_onset_eV": null, "reflectance_percent": {"450 nm": 49, "550 nm": 57, "633 nm": 61, "650 nm": 61}, "permittivity_at_633_nm": {"ε1": -6.7, "ε2": 19}, "interband_ε2": {"0.5 eV": 61, "0.75 eV": 52, "1 eV": 40, "1.25 eV": 35, "1.5 eV": 25, "2 eV": 19, "3 eV": 12, "5 eV": 6.5}, "plasmonic_quality_−ε1/ε2_at_633_nm": 0.35, "colour_CIELAB": {"L*": 81, "a*": 0, "b*": 7, "C*": 7}, "sunlight_absorbed_by_an_opaque_piece_percent": 37, "daylight_through_a_10_nm_film_percent": 26, "width_of_hyperbolic_range_eV": 0.0, "absorption_of_a_small_sphere_in_water_um2_per_um3": {"400 to 700 nm": 19, "700 to 1350 nm": 4.5}, "mean_interband_ε2_from_800_to_2500_nm": 41}, "structure": {"cell": {"a": 8.978, "b": 2.867, "c": 6.722, "beta": 125.64}, "sites": [["Rh", "4i", 0.0694, 0, 0.367], ["Pd", "4i", 0.3185, 0, 0.8918], ["B", "4i", 0.3769, 0, 0.3555]], "relaxed_in": "r²SCAN", "starting_structure": "a calculated one from the Alexandria database"}, "ground_state": {"method": "r²SCAN", "program": "dft", "energy_above_hull_meV_per_atom": 101, "magnetic_order": "none"}, "notes_on_the_results": {"notes": ["The free electrons' plasma energy is 5.09 eV (5.5 along b, 5.2 at 61° from a and 4.6 at 25° from c). The plasmon is given for light polarised in the direction in which the crystal conducts best. That polarisation's ε₁ first rises through zero at 2.36 eV, but with an ε₂ of 17 that is too damped to count as a plasmon. The lowest zero that is sharp, or has little loss, is the plasmon at 21.62 eV.", "For light polarised in the direction in which the crystal conducts best, the ε₂ of the transitions between bands is already over 1 at 0.3 eV, the lowest energy that is looked at, so no onset is given. A clear window, in which it stays under 1 just above the plasmon, is looked for only where the plasmon lies under 5 eV.", "At 633 nm, depending on the polarisation, the reflectance runs from 58 to 63%, a contrast of 5 points.", "The absorption of a small sphere of it in water has no strong, clear peak between 0.5 and 5 eV, but rises to 71 μm² per μm³ by 5 eV. The sphere's plasmon needs ε₁ near −3.5 and a small ε₂.", "From 3.26 eV to 6.20 eV, ε₁ is negative for one polarisation and positive for another, and that is the widest of several such stretches. But to count as hyperbolic it has to be larger in size than ε₂ in both, and no such range is 0.05 eV wide. Within that stretch it comes nearest at 3.96 eV, where ε is −3.0 + 12i along b and 2.3 + 9.0i at 5° from c.", "The remaining notes are on the crystal's structure and ground state.", "The crystal lies 101 meV per atom above another structure of this formula, one built by analogy with a form of IrPdB, in space group Fdd2."]}, "run_times": {"this_property": ["r²SCAN single point with independent-particle optics (6 atoms, 882 k-points, 84 bands, k·p interpolation between the k-points): 2.1 min on 4 vCPUs (Intel Xeon)."]}}